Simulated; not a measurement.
{"title": "Selective deposition: a molecule's loss from a full layer of Si(nPr)(OMe)₃ [trimethoxy(propyl)silane] on bare Ru(0001), by heat", "notation": "A star marks what is bound to the surface. Where an atom or a bond is called the face's, it may be the layer's.", "scope": "Only a few sorts of loss were searched, and “the by-product” is whatever leaves the layer. The molecule's going back as it came isn't among them.", "series": [{"series": "Selective deposition: a molecule's loss from a layer of Si(nPr)(OMe)₃ [trimethoxy(propyl)silane] on each surface, by heat", "what_changes": "the surface"}, {"series": "Selective deposition: a molecule's loss from a layer of each inhibitor on bare Ru(0001), by heat", "what_changes": "the inhibitor"}], "method": {"slab": "The slab was cut from the bulk crystal, with 4 atomic layers. The lowest 2 are held at the bulk's places. Its pattern was then repeated in a wider cell. It carries a layer of SiC₆H₁₅O₃ from Si(nPr)(OMe)₃, held by C–Ru and O–Ru bonds (Si(nPr)(OMe)₃ → SiC₆H₁₅O₃* + ½ H₂), with 3 in the cell, or 1.9 per nm². Learned potentials proposed that packing, and it's full by our own criterion. For each sort of loss up to three molecules were tried, from the half that the potential finds better held (or the nearest pairs, for a disulfide), and the easiest is given. A weaker one may go sooner, and the last ones later. For this record DFT relaxed all but the 50 held atoms of the slab's 175 (Ru₁₀₀Si₃C₁₈H₄₅O₉), in a periodic cell of 13.49 by 13.49 Å at 120° (1.57 nm²) that is 27.5 Å high.", "dft": "Plane-wave PAW DFT, with a cutoff of 540 eV (around which the plane waves fade out), a 2×2 mesh of k-points shifted from Γ by 0.5 and 0.5 of a step, Gaussian smearing of 0.2 eV and a dipole correction. Each gas is one molecule in a box, at the same cutoff. Structures were converged on r²SCAN+rVV10's own forces, to 0.03 eV/Å unless a doubt says otherwise, by our optimiser, in which a learned potential only chooses the next point. Each energy is then a single point with a search for lower electronic states, magnetic ones included. The values in optB88-vdW, rev-vdW-DF2 and RPBE are such single points on r²SCAN+rVV10's structures, and not those methods' own minima or saddles. RPBE has no dispersion term, so can put a state that dispersion binds, as it does a large adsorbed molecule, far too high.", "search_for_reactions": "The sorts of reaction were chosen by rule, from the molecule's groups and the face's sites. Each was searched with the potential PET-MAD (PET-MAD-S 1.6, learned from r²SCAN without spin), with D3(BJ) added, from many conformers at a few sites of each kind, by climbing from half-made bonds and by driving them. DFT followed the likeliest paths of the likeliest sorts, going by their tops and by how firmly their products are held. A product is its own path's, and a lower one may lie at another site. A saddle has a negative curvature in DFT, and was followed down on both sides. No barrier was searched for between the layer and a path's own start. A lower path, or another reaction altogether, may exist.", "warnings": "The optimiser's points go through the program's interface for dynamics, which can warn of a trajectory's energy whenever the search jumps to an unrelated structure. A real change of electronic state at a given structure shows against its single point, and is then listed as a doubt.", "states": "All of these are r²SCAN+rVV10's, unless a key names another method. An atom's number is its place in the cell, and a bonded neighbour is any atom within about 1.3 times the sum of the covalent radii, which at a saddle can be a mere contact. Energies count from the surface before the step, with any arriving gas far away. An imaginary wavenumber is from DFT's curvature along a direction that the optimiser's model gave, so its size is a lower limit. Where a molecule has no bound empty level, its LUMO is a state of its box. The dipole is the whole cell's, and is positive where its positive end is on top. Lists of vibrations hold the other atoms still, and so can give a smaller imaginary one. Positions are those of the molecule and the atoms that hold it, with the vacuum along +z."}, "known_errors": ["This method's transition states missed our check against measurements: r²SCAN+rVV10 put 18 of 19, mostly of small molecules on silicon and metals, lower against the gas than experiments do, and was off by 0.38 eV on average (76% of their mean size, or 3.7 decades in a rate at 250 °C), and rev-vdW-DF2 by 0.30 eV (59%). A second check judged r²SCAN+rVV10's mean errors by pass marks that we fixed beforehand. Its measurements are mostly of small molecules, and its desorptions mostly of weakly bound ones, near 200 K. The 55 free-energy barriers to desorption from metals were 22% off, mostly too high, which passes, but is no better than guessing one value for all (rev-vdW-DF2 was 30% off, mostly too low, and misses). Without Au and Ag r²SCAN+rVV10's error is 32%, which would miss. The 31 on bare oxides and graphite were 18% off, which passes (rev-vdW-DF2 was 29% off, and misses). The 20 prefactors of desorption were 1.5 decades off, mostly too high, which only just passes, but is no better than guessing one value for all. The 16 free-energy barriers to a first reaction on metals were 26% off, mostly too low, which misses (rev-vdW-DF2 was 26% off, mostly too low, and misses). The 14 free-energy barriers to a layer's decomposition on metals were 51% off, mostly too high, which misses, and is no better than guessing one value for all (rev-vdW-DF2 was 50% off, and misses). The worst was four times too high, in a perfect layer that left its fragments no free site, and 3 more layers gave no value. The 10 chances that a precursor reacts at a collision were 4.2 decades off, too high in 8, which misses, and is no better than guessing one value for all (rev-vdW-DF2 was 4.0 decades off, too high in 8, and misses). About half of those references are our estimates from the dose that saturates a face, whereas the calculation is for its best site. The 12 chances that H₂ or CH₄ reacts at a collision with a metal were 1.6 decades off, too high in 12, which passes (rev-vdW-DF2 was 1.0 decades off, too high in 10, and passes). The 43 full layers' densities were 27% off, which misses. On metals the outcome was right for 42 of 43 molecules that react on heating, and 18 of 27 that leave whole, which misses. Another 5 of its slowest cases hadn't ended. No rate was checked for a precursor of Mo, Ru or Hf, on a native oxide, or for any precursor on a layer.", "Outside the rates, energies are electronic ones, extrapolated to no smearing, with no zero-point, thermal or entropy terms and no spin–orbit coupling. They hold for this slab and coverage, and the slab's size wasn't varied for this case.", "The layer is one small, perfect patch, and its neighbours' rearranging adds noise to every energy. A molecule beside a gap, a step or an earlier loss may go much sooner. One that has made further bonds to the face or to its neighbours, which this layer leaves out, may go much later.", "These are calculated steps on ideal slabs, and no forecast of whether or where a film grows, even where the methods agree. A rule that we built on such steps called 22 of 50 published cases of selective deposition rightly (44%), where always saying “no selectivity” gets 25."], "doubts": ["Some of these results are doubtful; see the notes after them."], "reactions": [{"sort": "loss of a β hydrogen", "equation": "C₆H₁₅O₃Si* → C₆H₁₄O₃Si + H*", "reacting_bonds": {"where_the_path's_search_began": "with that hydrogen brought to a Ru atom bonded to nine Ru, for the first molecule that was tried", "bonds_to_break": ["C103–H109"], "pairs_that_the_search_drew_together": ["H109–Ru83"], "bonds_free_to_break_or_stay": ["C104–Ru78", "O117–Ru98", "O122–Ru77"]}, "outcome": "One saddle was found on the path.", "values": [{"quantity": "energy of the highest saddle, from the surface before it", "eV": {"r²SCAN+rVV10": 0.68, "optB88-vdW": 0.75, "rev-vdW-DF2": 0.66, "RPBE": 0.77}, "agreement": "The slab's 3 methods with dispersion agree on the sign, and span 0.09 eV, or 13% of r²SCAN+rVV10's value. RPBE, without dispersion, has the same sign as r²SCAN+rVV10."}, {"quantity": "reaction energy with all the products on the surface, from the surface before it", "eV": {"r²SCAN+rVV10": -0.1, "optB88-vdW": 0.03, "rev-vdW-DF2": -0.06, "RPBE": 0.1}, "agreement": "The slab's 3 methods with dispersion lie on both sides of zero, and span 0.13 eV, about a value near zero. RPBE, without dispersion, has the opposite sign to r²SCAN+rVV10."}, {"quantity": "reaction energy with the by-product in the gas, from the surface before it", "eV": {"r²SCAN+rVV10": 2.07, "optB88-vdW": 1.92, "rev-vdW-DF2": 1.68, "RPBE": -1.01}, "agreement": "The slab's 3 methods with dispersion agree on the sign, and span 0.39 eV, or 19% of r²SCAN+rVV10's value. RPBE, without dispersion, has the opposite sign to r²SCAN+rVV10."}, {"quantity": "desorption energy of the by-product, which includes the surface's relaxation afterwards, with no barrier searched for", "eV": {"r²SCAN+rVV10": 2.17, "optB88-vdW": 1.89, "rev-vdW-DF2": 1.74, "RPBE": -1.11}, "agreement": "The slab's 3 methods with dispersion agree on the sign, and span 0.43 eV, or 20% of r²SCAN+rVV10's value. RPBE, without dispersion, has the opposite sign to r²SCAN+rVV10."}], "states": [{"state": "the path's start", "is": "a minimum", "energy_eV": 0.0, "lengths_Å": {"C103–H109": 1.12, "H109–Ru83": 2.23, "C104–Ru78": 2.18, "O117–Ru98": 2.26, "O122–Ru77": 2.28}}, {"state": "the saddle", "is": "a saddle", "energy_eV": 0.68, "lengths_Å": {"C103–H109": 1.55, "H109–Ru83": 1.63, "C104–Ru78": 2.13, "O117–Ru98": 2.3, "O122–Ru77": 2.3}, "imaginary_wavenumber_per_cm": 900, "bonded_neighbours_Å": {"Ru77": "O122 2.30, 9 Ru at 2.59 to 2.76", "Ru78": "C104 2.13, 9 Ru at 2.57 to 2.75", "Ru83": "H109 1.63, C103 2.40, 9 Ru at 2.65 to 2.73", "Ru98": "O117 2.30, 9 Ru at 2.59 to 2.76", "C103": "H108 1.10, C104 1.51, C102 1.52, Ru83 2.40", "C104": "H110 1.10, C103 1.51, Si101 1.82, Ru78 2.13", "H109": "Ru83 1.63", "O117": "C116 1.44, Si101 1.67, Ru98 2.30", "O122": "C121 1.43, Si101 1.66, Ru77 2.30"}, "bader_charges_e": {"Ru77": 0.08, "Ru78": 0.07, "Ru83": 0.04, "Ru98": 0.09, "C103": -0.06, "C104": -1.02, "H109": -0.06, "O117": -1.39, "O122": -1.41}, "work_function_eV": 2.75, "dipole_e_Å": 2.08}, {"state": "the path's end", "is": "a minimum", "energy_eV": -0.1, "lengths_Å": {"C103–H109": 2.72, "H109–Ru83": 1.81, "C104–Ru78": 2.13, "O117–Ru98": 2.28, "O122–Ru77": 2.29}, "bonded_neighbours_Å": {"Ru77": "O122 2.29, 9 Ru at 2.59 to 2.76", "Ru78": "C104 2.13, 9 Ru at 2.56 to 2.76", "Ru83": "H109 1.81, C103 2.24, 9 Ru at 2.64 to 2.78", "Ru98": "O117 2.28, 9 Ru at 2.59 to 2.76", "C103": "H108 1.10, C104 1.49, C102 1.52, Ru83 2.24", "C104": "H110 1.10, C103 1.49, Si101 1.81, Ru78 2.13", "H109": "Ru83 1.81, Ru88 1.87, Ru87 1.98", "O117": "C116 1.43, Si101 1.67, Ru98 2.28", "O122": "C121 1.43, Si101 1.66, Ru77 2.29"}, "bader_charges_e": {"Ru77": 0.09, "Ru78": 0.1, "Ru83": 0.14, "Ru98": 0.09, "C103": -0.11, "C104": -1.05, "H109": -0.29, "O117": -1.39, "O122": -1.41}, "work_function_eV": 2.82, "dipole_e_Å": 2.02, "other_bonds_since_the_reactants": "Ru83–C103, Ru87–H109 and Ru88–H109 formed"}, {"state": "the surface after the step", "is": "a minimum", "lengths_Å": {"H109–Ru83": 1.85}, "bonded_neighbours_Å": {"Ru77": "9 Ru at 2.58 to 2.70", "Ru78": "9 Ru at 2.57 to 2.70", "Ru83": "H109 1.85, 9 Ru at 2.59 to 2.73", "Ru98": "9 Ru at 2.58 to 2.70", "H109": "Ru83 1.85, Ru88 1.87, Ru87 1.95"}, "bader_charges_e": {"Ru77": -0.09, "Ru78": -0.09, "Ru83": 0.0, "Ru98": -0.09, "H109": -0.3}, "work_function_eV": 3.19, "dipole_e_Å": 1.71, "other_bonds_since_the_reactants": "Ru87–H109 and Ru88–H109 formed"}, {"state": "the leaving gas", "is": "a molecule of SiC₆H₁₄O₃", "bonded_neighbours_Å": {"C103": "H108 1.09, C104 1.34, C102 1.49", "C104": "H110 1.09, C103 1.34, Si101 1.84", "O117": "C116 1.42, Si101 1.64", "O122": "C121 1.42, Si101 1.63"}, "bader_charges_e": {"C103": -0.03, "C104": -0.77, "O117": -1.41, "O122": -1.41}, "homo_lumo_gap_eV": {"r²SCAN+rVV10": 5.39}}], "vibrations_at_its_top": {"method": "r²SCAN+rVV10, harmonic, with imaginary wavenumbers written as negative", "moving_atoms": "C6H15O3RuSi", "zero_point_energy_less_the_reactants_eV": -0.14, "wavenumbers_per_cm": [3132, 3102, 3098, 3084, 3074, 3061, 3024, 3017, 2997, 2994, 2981, 2972, 2967, 2932, 2030, 1495, 1491, 1487, 1484, 1474, 1470, 1458, 1457, 1453, 1446, 1444, 1383, 1319, 1226, 1200, 1195, 1190, 1180, 1170, 1169, 1149, 1114, 1097, 1063, 1044, 1032, 974, 895, 804, 773, 748, 723, 642, 548, 513, 445, 427, 388, 363, 331, 286, 272, 257, 229, 214, 197, 182, 172, 161, 157, 149, 138, 133, 131, 125, 123, 109, 101, 91, 69, 63, 58, -904]}, "positions_Å": {"the saddle": "Ru77 9.46 0.80 12.34; Ru78 6.71 0.80 12.29; Ru83 5.41 3.10 12.47; Ru98 8.08 -1.58 12.35; Si101 7.84 0.24 15.05; C102 6.87 3.22 15.46; C103 5.85 2.38 14.71; C104 6.33 0.98 14.37; H105 7.77 3.40 14.85; H106 6.47 4.19 15.73; H107 7.19 2.71 16.38; H108 4.92 2.31 15.29; H109 5.15 3.57 14.01; H110 5.53 0.25 14.54; C111 6.79 0.02 17.50; O112 7.94 0.25 16.71; H113 6.42 -1.01 17.38; H114 5.97 0.71 17.24; H115 7.05 0.17 18.55; C116 8.51 -2.38 15.43; O117 7.87 -1.38 14.62; H118 8.02 -3.33 15.22; H119 9.56 -2.46 15.13; H120 8.43 -2.12 16.48; C121 10.15 1.73 15.40; O122 9.32 0.85 14.63; H123 9.96 1.58 16.47; H124 11.19 1.50 15.15; H125 9.95 2.77 15.11", "the surface after the step": "Ru77 9.44 0.78 12.30; Ru78 6.75 0.78 12.30; Ru83 5.39 3.09 12.33; Ru87 6.75 5.42 12.32; Ru88 4.04 5.45 12.31; Ru98 8.09 -1.56 12.31; H109 5.33 4.62 13.38"}}], "rates": {"about": "Rates are by transition-state theory, from each named method's energies on r²SCAN+rVV10's structures, with a value for each temperature. The spread is the range of the methods' logarithms. rev-vdW-DF2 and optB88-vdW are close kin, so their agreement shows little. Gases are ideal, with their translation, rigid rotation, symmetry number and spin. Calculated vibrations are r²SCAN+rVV10's harmonic ones, of the whole molecule and of the surface's light atoms that it engages. A small imaginary one counts as real, and any under 50 cm⁻¹ is raised to that. Every site is taken to cover 0.2 nm², to match the calculated one, to ignore its neighbours and to trap each molecule that strikes it while it's empty. Desorption follows from that by detailed balance. “At once” marks a constant over kT/h, about 10¹³ s⁻¹, where this theory fails and no spread is given. A reaction's rate is how fast an unreacted site is converted for good, if that were its only reaction. A layer's group that leaves as a molecule counts as lost only once it's in the gas. Tunnelling, other conformers and a weakly bound molecule's free gliding are left out, so the spread isn't the whole error. These are single steps on an ideal face, and not rates of growth.", "celsius": [150, 250, 350, 450], "reactions": [{"equation": "C₆H₁₅O₃Si* → C₆H₁₄O₃Si + H*", "vibrations": "calculated", "over_its_transition_state": {"log10_prefactor_per_second_at_250_C": 13.3, "arrhenius_activation_energy_eV_at_250_C": {"r²SCAN+rVV10": 0.58, "rev-vdW-DF2": 0.56, "optB88-vdW": 0.65}, "log10_rate_constant_per_second": {"r²SCAN+rVV10": [6.4, 7.7, 8.6, 9.3], "rev-vdW-DF2": [6.6, 7.9, 8.7, 9.4], "optB88-vdW": [5.6, 7.1, 8.1, 8.8], "spread": [1.0, 0.8, 0.6, 0.6]}}, "log10_reverse_rate_constant_per_second": {"r²SCAN+rVV10": [3.9, 5.7, 7.0, 7.9], "rev-vdW-DF2": [4.5, 6.2, 7.4, 8.2], "optB88-vdW": [4.6, 6.3, 7.4, 8.3], "spread": [0.7, 0.6, 0.4, 0.4]}, "desorption_of_its_by_product": {"log10_prefactor_per_second_at_250_C": 21.7, "arrhenius_activation_energy_eV_at_250_C": {"r²SCAN+rVV10": 2.14, "rev-vdW-DF2": 1.71, "optB88-vdW": 1.86}, "log10_rate_constant_per_second": {"r²SCAN+rVV10": [-3.8, 1.1, 4.4, 6.8], "rev-vdW-DF2": [1.3, 5.2, 7.8, 9.7], "optB88-vdW": [-0.5, 3.8, 6.7, 8.7], "spread": [5.1, 4.1, 3.4, 2.9]}}, "log10_rate_per_site_per_second": {"r²SCAN+rVV10": [-3.8, 1.1, 4.4, 6.7], "rev-vdW-DF2": [1.3, 5.2, 7.8, 9.2], "optB88-vdW": [-0.5, 3.7, 6.5, 8.4], "spread": [5.1, 4.1, 3.4, 2.5]}}]}, "notes_on_the_results": {"doubts": ["The layer is crowded, in that its weakest molecule gains 0.7 eV less than a lone one in r²SCAN+rVV10. Any one molecule's loss can relieve that, so a fast loss may only thin the layer.", "Its molecules also rest on the face by a fully bonded N, O or S. Scissions at that atom weren't searched, so the layer may go far sooner than this."]}, "run_times": ["r²SCAN+rVV10 relaxation, with the learned potential PET-MAD choosing the steps, 2 runs (151 to 175 atoms): 317 to 1,429 s each on 16 vCPUs (AMD EPYC, Intel Xeon).", "r²SCAN+rVV10 single point, with a search for lower electronic states, 5 runs (151 to 175 atoms): 1,708 to 6,214 s each on 16 vCPUs (AMD EPYC, Intel Xeon).", "search for the step's paths with the learned potential PET-MAD and D3(BJ) (175 atoms): 1,055 s on 32 vCPUs (Intel Xeon).", "r²SCAN+rVV10 search for saddles and their ends in the DFT code, with the learned potential PET-MAD choosing the steps (175 atoms): 11,191 s on 16 vCPUs (Intel Xeon).", "r²SCAN+rVV10 relaxation of a molecule in the DFT code, with the learned potential PET-MAD choosing the steps (24 atoms): 48 s on 8 vCPUs (AMD EPYC).", "r²SCAN+rVV10 single point of a molecule in the DFT code, with a search for lower electronic states (24 atoms): 82 s on 8 vCPUs (AMD EPYC).", "rev-vdW-DF2 single point of a molecule in the DFT code, with a search for lower electronic states (24 atoms): 155 s on 8 vCPUs (Intel Xeon).", "optB88-vdW single point of a molecule in the DFT code, with a search for lower electronic states (24 atoms): 159 s on 8 vCPUs (Intel Xeon).", "RPBE single point of a molecule in the DFT code, with a search for lower electronic states (24 atoms): 118 s on 8 vCPUs (Intel Xeon).", "rev-vdW-DF2 single point, with a search for lower electronic states (175 atoms): 1,185 s on 16 vCPUs (AMD EPYC).", "optB88-vdW single point, with a search for lower electronic states (175 atoms): 1,310 s on 16 vCPUs (AMD EPYC).", "RPBE single point, with a search for lower electronic states (175 atoms): 1,098 s on 16 vCPUs (AMD EPYC).", "rev-vdW-DF2 single points on 3 structures in the DFT code, with a search for lower electronic states (175 atoms): 8,735 s on 16 vCPUs (Intel Xeon).", "optB88-vdW single points on 3 structures in the DFT code, with a search for lower electronic states (175 atoms): 7,353 s on 16 vCPUs (Intel Xeon).", "RPBE single points on 3 structures in the DFT code, with a search for lower electronic states (175 atoms): 1,899 s on 16 vCPUs (AMD EPYC).", "r²SCAN+rVV10 force constants by finite differences in the DFT code, 9 runs (151 to 175 atoms): 514 to 15,486 s each on 16 vCPUs (AMD EPYC, Intel Xeon).", "r²SCAN+rVV10 force constants by finite differences in the DFT code (24 atoms): 2,151 s on 8 vCPUs (Intel Xeon)."]}